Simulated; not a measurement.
{"material": "amorphous SiO₂/largely crystalline HfO₂ with an oxide layer of 75% Sr and 25% Nb", "family": "dipole layers between amorphous silica and largely crystalline hafnia", "design": {"dopant": "Nb", "codopant": "Sr", "share": 75}, "added_cations_1e14_per_cm2": {"Nb": 1.81, "Sr": 5.44}, "method": "Learned potentials made this structure. NEP89 quenched the two films, and PET-MAD relaxed them, and then, with every mass set to 25 u, melted the middle of the stack at 5000 K, held it at 3200 K for 4.5 ps, cooled it to 1400 K in 9 ps and then to 100 K, and relaxed it. r²SCAN at 500 eV (PAW, Γ point, dipole correction) then relaxed it for up to 12 steps, towards 0.12 eV/Å. Atoms tagged 0 stayed where the potentials put them, and those tagged 2 moved as one body. The undoped stacks' and crystalline oxides' values were calculated beforehand in the DFT code, with the same PAW files. A threshold shift is the vacuum step of a blank, which is the same stack with a layer of HfO₂, less this stack's.", "check_against_measurements": "This method missed its check: for six elements, differences between mean shifts were 0.32 V off, where 0.25 was allowed and predicting no change gives 0.44. That supports a large change's direction, and not its size. The other quantities are unchecked. No measured shift was compared for Nb. Measured with Sr alone, in other stacks: the most negative of five caps of unknown dose (Kirsch et al., Applied Physics Letters, 2008), whose shifts were 0.25 to 0.6 V in size (Sivasubramani et al., VLSI Symposium 2007).", "limits": "There is no silicon channel, gate metal or fixed charge, and the layer was put at the interface by hand. The potentials have no explicit long-range electrostatics. PET-MAD's energies favour large dipoles more than r²SCAN's do, so it probably exaggerates differences between layers. The slab's free faces can set its gap. The melt's height is fixed by an assumed volume for each oxide, which the added thickness mostly repeats.", "note": "This is one small glass. Its step scatters from glass to glass by 0.6 to 1.2 V, depending on the layer, so only the mean of many is a prediction. A state's shares are as the DFT code divides it among the atoms, and another division would give other shares.", "zero_of_the_shifts": "The blank only adds HfO₂ to HfO₂, which should shift nothing, yet its vacuum step lies 0.26 ± 0.05 V from that of the stack with no layer, for an unknown cause. So the zero of these shifts is unsure by about that much, and those from the blank were mostly more negative than the measured ones.", "threshold_shift_of_all_cells_V": {"mean": -0.974, "standard_error": 0.083, "cells": 128, "mean_from_the_stack_with_no_layer": -0.709}, "r2SCAN": {"vacuum_step_hafnia_less_silica_eV": -0.338, "slab_gap_eV": 3.503, "highest_filled_state_shares": {"O": 0.95, "Si": 0.03, "Hf": 0.0, "Sr": 0.01, "Nb": 0.0}, "lowest_empty_state_shares": {"O": 0.33, "Si": 0.0, "Hf": 0.12, "Sr": 0.01, "Nb": 0.54}, "threshold_shift_V": -1.155, "largest_force_left_eV_per_angstrom": 0.081, "dopants": {"Nb": {"effective_coordination_number": 4.0, "oxygen_bond_angstrom": 1.879, "share_of_its_oxygens_on_Si": 0.0, "share_of_its_oxygens_on_Hf": 0.8}, "Sr": {"effective_coordination_number": 5.35, "oxygen_bond_angstrom": 2.54, "share_of_its_oxygens_on_Si": 0.3, "share_of_its_oxygens_on_Hf": 0.63}}, "Si_O_Si_bridges": 46, "oxygens_on_one_Si": 4, "O_O_bonds": 0}, "HSE06_on_that_structure": {"vacuum_step_hafnia_less_silica_eV": -0.476, "slab_gap_eV": 4.628}, "structure_from_the_learned_potentials": {"cell_angstrom": [10.5, 10.5, 29.0], "elements": "O Si Si O O Si Si O O Si O O Si O O O O O Si O O O O O O O O O Si O O Si O O O Si Si O O O Si O O O Si O O Si O O Si Si Si O Si O O O O Si O O Si Si Si O Si Si O O O O Hf Hf O Hf Hf O O O Hf Hf O O O O O O O O O O Hf O O O Hf Hf Hf O O O O O O Hf O Hf O O O O O O O O O Hf Hf Hf O O O Hf O O O Hf O O Hf Hf Hf O O Hf O O Hf O O Hf O Hf O O O Sr Sr O O Sr Nb Sr O Nb Sr O O O O Sr O", "tags": "1000101111101001001100001010101011101111000010000101110001101010001001101211121122121222121222211212211122211212112222212111111212112122221111221111111111111111111", "positions_angstrom": [[10.452, 0.077, 9.818], [2.773, 7.508, 5.918], [5.548, 6.995, 6.722], [3.584, 1.217, 7.663], [2.666, 1.264, 10.196], [3.217, 6.475, 8.428], [0.012, 5.082, 10.419], [1.032, 0.971, 12.157], [4.049, 9.702, 9.652], [3.624, 8.416, 10.641], [8.293, 2.548, 9.041], [2.497, 7.604, 7.517], [2.639, 1.309, 11.842], [8.548, 8.969, 5.76], [0.393, 4.509, 6.496], [10.338, 8.951, 11.891], [6.854, 7.806, 7.234], [10.115, 5.268, 8.86], [3.892, 0.834, 9.231], [4.76, 7.885, 11.645], [9.142, 8.653, 8.33], [6.147, 5.694, 5.96], [2.276, 0.732, 5.53], [8.913, 0.657, 7.297], [1.42, 4.331, 10.667], [10.33, 0.14, 5.153], [3.677, 0.484, 12.67], [8.212, 4.478, 7.204], [10.421, 0.016, 11.446], [4.796, 1.503, 5.38], [9.218, 4.218, 10.999], [2.027, 4.667, 6.45], [3.129, 7.008, 9.918], [9.031, 0.623, 11.942], [5.131, 1.901, 9.605], [0.05, 9.358, 8.751], [5.292, 3.535, 9.348], [2.978, 2.91, 12.178], [6.467, 0.117, 12.314], [2.254, 8.586, 11.545], [6.69, 4.342, 6.661], [7.545, 0.778, 5.037], [4.416, 7.71, 5.766], [2.776, 3.269, 6.04], [7.503, 0.716, 11.33], [5.593, 3.934, 7.803], [2.401, 5.958, 5.482], [9.656, 5.201, 7.312], [9.346, 6.672, 6.701], [7.422, 2.375, 11.544], [8.824, 0.057, 5.765], [2.949, 4.258, 11.251], [0.827, 7.934, 11.096], [0.785, 8.152, 9.502], [1.202, 10.078, 5.858], [2.55, 5.073, 7.938], [4.798, 6.534, 8.082], [0.199, 6.444, 11.314], [3.947, 4.166, 9.965], [6.364, 1.635, 5.794], [6.573, 4.228, 10.107], [6.475, 1.238, 7.376], [7.93, 3.4, 10.384], [3.366, 1.736, 6.147], [7.773, 1.135, 8.359], [0.888, 9.844, 7.448], [4.489, 6.612, 12.8], [8.456, 7.984, 7.026], [6.737, 3.186, 5.549], [3.489, 5.441, 12.176], [7.498, 0.275, 9.732], [1.851, 8.677, 5.264], [4.485, 5.736, 19.731], [4.575, 2.216, 23.538], [9.646, 10.132, 20.308], [4.009, 10.462, 16.807], [0.999, 9.839, 19.391], [2.824, 1.067, 23.962], [9.393, 2.842, 19.535], [7.809, 9.121, 17.986], [2.821, 10.133, 22.434], [6.327, 10.132, 22.432], [1.438, 3.505, 17.985], [4.574, 3.468, 21.956], [7.69, 3.689, 14.721], [6.326, 8.759, 23.902], [9.824, 8.758, 23.914], [8.085, 8.72, 21.951], [9.943, 0.198, 17.578], [2.822, 6.32, 23.963], [5.054, 0.595, 15.335], [4.574, 0.744, 22.147], [9.822, 4.878, 22.438], [8.074, 5.996, 22.143], [6.325, 1.067, 23.961], [3.666, 7.354, 13.952], [8.166, 4.557, 19.332], [4.574, 7.466, 23.534], [6.904, 4.081, 16.436], [1.066, 8.72, 21.951], [8.076, 3.47, 21.954], [1.096, 6.132, 17.631], [8.111, 6.606, 19.236], [6.498, 9.653, 20.369], [1.073, 0.747, 22.145], [2.821, 4.879, 22.441], [4.573, 5.994, 22.148], [0.771, 3.236, 19.894], [6.263, 4.959, 20.305], [6.326, 3.508, 23.909], [0.01, 8.014, 19.386], [8.076, 0.747, 22.142], [2.794, 9.949, 20.319], [10.208, 5.091, 20.198], [1.073, 3.469, 21.958], [2.82, 8.759, 23.902], [6.324, 6.318, 23.961], [8.076, 2.214, 23.536], [6.324, 4.88, 22.438], [1.007, 1.497, 17.25], [4.575, 8.719, 21.951], [1.175, 1.371, 19.316], [2.59, 4.842, 20.277], [6.349, 7.811, 17.094], [8.56, 0.593, 15.118], [3.072, 7.35, 19.722], [2.335, 4.698, 15.648], [8.076, 7.466, 23.534], [10.326, 5.65, 14.906], [9.82, 3.506, 23.912], [8.398, 8.419, 19.814], [1.238, 6.435, 19.528], [1.071, 7.467, 23.535], [7.444, 8.48, 15.499], [9.821, 6.314, 23.963], [9.824, 10.128, 22.436], [9.824, 1.063, 23.963], [1.072, 5.995, 22.147], [4.589, 9.066, 19.831], [8.838, 4.69, 17.358], [5.002, 3.525, 15.74], [0.155, 4.642, 16.489], [2.824, 3.509, 23.914], [1.073, 2.213, 23.54], [6.583, 6.012, 16.375], [5.969, 6.182, 13.168], [1.991, 10.044, 17.494], [5.334, 9.231, 13.858], [7.72, 1.088, 19.159], [4.957, 0.016, 18.487], [4.624, 8.547, 16.461], [9.449, 2.392, 13.817], [8.951, 9.676, 16.134], [1.796, 7.281, 15.402], [5.469, 7.42, 18.983], [3.421, 3.745, 16.699], [8.086, 6.343, 14.215], [10.324, 8.8, 15.397], [0.17, 2.655, 15.861], [4.194, 4.824, 18.029], [6.956, 3.246, 18.269], [5.383, 2.174, 13.581], [2.972, 1.849, 16.686]]}, "structure_after_r2SCAN": {"cell_angstrom": [10.5, 10.5, 29.0], "elements": "O Si Si O O Si Si O O Si O O Si O O O O O Si O O O O O O O O O Si O O Si O O O Si Si O O O Si O O O Si O O Si O O Si Si Si O Si O O O O Si O O Si Si Si O Si Si O O O O Hf Hf O Hf Hf O O O Hf Hf O O O O O O O O O O Hf O O O Hf Hf Hf O O O O O O Hf O Hf O O O O O O O O O Hf Hf Hf O O O Hf O O O Hf O O Hf Hf Hf O O Hf O O Hf O O Hf O Hf O O O Sr Sr O O Sr Nb Sr O Nb Sr O O O O Sr O", "tags": "1000101111101001001100001010101011101111000010000101110001101010001001101211121122121222121222211212211122211212112222212111111212112122221111221111111111111111111", "positions_angstrom": [[10.396, 0.062, 9.822], [2.773, 7.508, 5.918], [5.548, 6.995, 6.722], [3.584, 1.217, 7.663], [2.648, 1.204, 10.205], [3.217, 6.475, 8.428], [0.008, 5.064, 10.41], [0.92, 0.992, 12.121], [4.088, 9.691, 9.642], [3.65, 8.407, 10.632], [8.3, 2.547, 9.027], [2.497, 7.604, 7.517], [2.542, 1.287, 11.853], [8.548, 8.969, 5.76], [0.393, 4.509, 6.496], [10.357, 8.91, 11.884], [6.854, 7.806, 7.234], [10.115, 5.268, 8.86], [3.886, 0.822, 9.24], [4.751, 7.823, 11.644], [9.142, 8.653, 8.33], [6.147, 5.694, 5.96], [2.276, 0.732, 5.53], [8.913, 0.657, 7.297], [1.371, 4.232, 10.592], [10.33, 0.14, 5.153], [3.511, 0.462, 12.759], [8.212, 4.478, 7.204], [10.338, -0.022, 11.452], [4.796, 1.503, 5.38], [9.191, 4.244, 10.985], [2.027, 4.667, 6.45], [3.125, 7.013, 9.905], [8.91, 0.462, 11.965], [5.113, 1.9, 9.603], [0.05, 9.358, 8.751], [5.28, 3.53, 9.35], [2.926, 2.881, 12.151], [6.277, 0.178, 12.226], [2.274, 8.618, 11.503], [6.69, 4.342, 6.661], [7.545, 0.778, 5.037], [4.416, 7.71, 5.766], [2.776, 3.269, 6.04], [7.419, 0.694, 11.318], [5.593, 3.934, 7.803], [2.401, 5.958, 5.482], [9.656, 5.201, 7.312], [9.346, 6.672, 6.701], [7.474, 2.354, 11.534], [8.824, 0.057, 5.765], [2.881, 4.216, 11.216], [0.861, 7.922, 11.08], [0.789, 8.148, 9.486], [1.202, 10.078, 5.858], [2.55, 5.073, 7.938], [4.798, 6.534, 8.082], [0.267, 6.418, 11.285], [3.936, 4.155, 9.97], [6.364, 1.635, 5.794], [6.566, 4.203, 10.105], [6.475, 1.238, 7.376], [7.932, 3.39, 10.376], [3.366, 1.736, 6.147], [7.773, 1.135, 8.359], [0.888, 9.844, 7.448], [4.372, 6.528, 12.773], [8.456, 7.984, 7.026], [6.737, 3.186, 5.549], [3.278, 5.462, 12.115], [7.457, 0.274, 9.71], [1.851, 8.677, 5.264], [4.268, 5.687, 19.653], [4.37, 2.178, 23.47], [9.433, 10.119, 20.24], [3.762, 10.469, 16.731], [0.811, 9.815, 19.366], [2.619, 1.029, 23.894], [9.225, 2.85, 19.41], [7.551, 9.043, 17.867], [2.617, 10.095, 22.367], [6.122, 10.094, 22.365], [1.276, 3.463, 17.898], [4.37, 3.431, 21.888], [7.401, 3.612, 14.737], [6.122, 8.721, 23.835], [9.62, 8.72, 23.846], [7.881, 8.683, 21.884], [9.635, 0.198, 17.47], [2.618, 6.282, 23.895], [4.964, 0.596, 15.38], [4.37, 0.706, 22.079], [9.617, 4.84, 22.371], [7.869, 5.959, 22.075], [6.121, 1.029, 23.893], [3.571, 7.31, 13.907], [7.962, 4.551, 19.292], [4.369, 7.428, 23.467], [6.602, 4.082, 16.432], [0.862, 8.682, 21.884], [7.872, 3.433, 21.886], [0.869, 6.091, 17.608], [7.931, 6.589, 19.296], [6.288, 9.61, 20.283], [0.869, 0.71, 22.078], [2.616, 4.842, 22.373], [4.368, 5.956, 22.08], [0.61, 3.231, 19.826], [6.045, 4.936, 20.234], [6.121, 3.47, 23.841], [-0.194, 8.012, 19.298], [7.872, 0.709, 22.075], [2.604, 9.932, 20.263], [10.011, 5.059, 20.148], [0.868, 3.431, 21.891], [2.615, 8.722, 23.835], [6.12, 6.281, 23.894], [7.872, 2.176, 23.469], [6.12, 4.842, 22.37], [0.732, 1.452, 17.198], [4.371, 8.681, 21.884], [0.926, 1.345, 19.252], [2.367, 4.8, 20.21], [6.017, 7.84, 16.973], [8.406, 0.484, 14.952], [2.848, 7.318, 19.672], [2.103, 4.708, 15.58], [7.871, 7.428, 23.466], [10.08, 5.577, 14.848], [9.615, 3.468, 23.845], [8.172, 8.426, 19.738], [1.007, 6.434, 19.501], [0.866, 7.429, 23.468], [7.133, 8.462, 15.373], [9.616, 6.277, 23.896], [9.62, 10.09, 22.369], [9.619, 1.025, 23.896], [0.867, 5.957, 22.08], [4.375, 9.013, 19.771], [8.562, 4.752, 17.309], [4.736, 3.482, 15.732], [-0.111, 4.641, 16.465], [2.619, 3.471, 23.846], [0.869, 2.175, 23.473], [6.29, 6.024, 16.333], [5.784, 5.898, 13.091], [1.726, 10.027, 17.469], [5.119, 9.286, 13.802], [7.565, 1.071, 19.058], [4.711, -0.067, 18.396], [4.261, 8.537, 16.339], [9.221, 2.396, 13.813], [8.694, 9.602, 16.052], [1.663, 7.254, 15.383], [5.223, 7.373, 18.867], [3.118, 3.706, 16.646], [7.84, 6.299, 14.229], [10.061, 8.644, 15.407], [-0.126, 2.662, 15.86], [3.968, 4.744, 17.978], [6.743, 3.22, 18.23], [5.272, 2.219, 13.64], [2.664, 1.791, 16.482]]}, "run_times": ["melt and quench of 2 cells with the learned potential PET-MAD, 64 runs (163 atoms): 3,030 to 8,620 s each on 4 vCPUs (AMD EPYC, Intel Xeon).", "r²SCAN relaxation, 128 runs (163 atoms): 146 to 1,236 s each on 16 vCPUs (AMD EPYC, Intel Xeon).", "HSE06 single point, 4 runs (163 atoms): 432 to 804 s each on 16 vCPUs (AMD EPYC)."]}